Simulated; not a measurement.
{"formula": "Ti8FeSi2", "space_group": "Immm", "property": "plasma frequency and Fermi velocity", "method": {"name": "r²SCAN", "program": "The DFT code and BoltzTraP2 26.3.1", "known_error": "In our tests on 28 metals, its plasma frequencies missed the measured ones by 13% in the median and were mostly too high, most of all in the magnets Fe and FeSn, at 1.7 and 2.6 times the measured."}, "notes": ["BoltzTraP2 interpolated the bands from 5313 irreducible k-points. The sums over the Fermi surface are at 300 K, without spin–orbit coupling. The plasma frequency is Drude's, unscreened. All electrons are taken to have one mean free path λ, which isn't calculated. Correlations that make electrons heavier are left out.", "These are the figures of the magnetic order that is given, and can change much with that order.", "The remaining notes are on the crystal's structure and ground state.", "r²SCAN puts the magnetic metals Cr, Fe and Co too low in energy beside many of their compounds, so one that has been made can seem unstable, most of all where that element is among its competing phases."], "caution": "The crystal's structure or ground state is in some doubt; see the notes after the results.", "values": {"plasma_frequency_eV": 1.77, "rms_fermi_velocity_1e5_m_per_s": 1.53, "resistivity_times_mean_free_path_1e-16_ohm_m2": 27.5, "lowest_plasma_frequency_eV": 1.35, "highest_plasma_frequency_eV": 2.0, "resistivity_times_mean_free_path_along_best_axis_1e-16_ohm_m2": 21.7, "resistivity_times_mean_free_path_along_worst_axis_1e-16_ohm_m2": 42.2}, "structure": {"cell": {"a": 4.441, "b": 5.923, "c": 12.925}, "sites": [["Ti", "4g", 0, 0.2599, 0], ["Ti", "4i", 0, 0, 0.1797], ["Ti", "8l", 0, 0.2363, 0.3628], ["Fe", "2b", 0, 0.5, 0.5], ["Si", "4j", 0.5, 0, 0.3144]], "relaxed_in": "r²SCAN", "starting_structure": "a calculated one from the Alexandria database"}, "ground_state": {"method": "r²SCAN", "program": "dft", "energy_above_hull_meV_per_atom": 99, "magnetic_order": "antiferromagnetic", "kind_of_order_is_decided_in_this_method": false}, "notes_on_the_results": {"notes": ["The plasma frequency is 2.00 eV along b, 1.88 along a and 1.35 along c, with a root mean square of 1.77. On their own k-mesh, these sums have 0.79 states per eV and atom at the Fermi level.", "The resistivity times λ is 21.7 × 10⁻¹⁶ Ω m² along b, 25.5 along a and 42.2 along c, with a harmonic mean of 27.5.", "The remaining notes are on the crystal's structure and ground state.", "The magnetic order is undecided, since the lowest states are too close to rank with confidence. DFT often gives a metal weak moments that the real one lacks, so this one's may not be real."]}, "run_times": {"this_property": ["r²SCAN single point with band energies, 28 runs (22 atoms, 270 k-points, spin-polarised): from 44 s (bands at 50 k-points) to 2.5 min (bands at 320 k-points) on 16 vCPUs (AMD EPYC), summing to 43 min.", "BoltzTraP2, band interpolation and Boltzmann transport, 5 runs (22 atoms, 28 bands): from 5 s (50 irreducible k-points) to 28 s (1,905 irreducible k-points) on 4 vCPUs (AMD EPYC), summing to 54 s.", "BoltzTraP2, band interpolation and Boltzmann transport (22 atoms, 28 bands, 5,313 irreducible k-points): 1.8 min on 32 vCPUs (Intel Xeon).", "Together these used 13 vCPU-hours."]}}